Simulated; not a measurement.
{"formula": "BaPd2Sb2", "space_group": "I4/mmm", "property": "surface energy and work function", "of": {"face": "(1 0 1)", "termination": "half a plane of Ba, with Pd at 1.08 Å beneath it as cut"}, "method": {"name": "r²SCAN+rVV10 on a slab", "program": "dft", "known_error": "In our r²SCAN tests, work functions were 0.2 eV too low on average and up to 0.7 (37 faces of 16 crystals), and five elements' mean surface energies within 21% of measurement; compounds' are untested."}, "notes": ["The surface stress is rough: in our test on one face of a metal, it went from 0.8 to 1.9 N/m with the mesh and the thickness.", "The cut leaves half of one plane on each side, and a face that ends in a whole plane can have very different values.", "The cut breaks 14.1 Ba–Pd (3.63 Å), 14.1 Ba–Sb (3.65 Å) and 7.1 Pd–Sb (2.68 Å) bonds per nm², for the two new faces together.", "The slab is bare and stoichiometric. A learned potential (PET-OMat) chose its cut and starting positions, from which r²SCAN+rVV10 relaxed it, with its middle held. A reconstruction may have been missed, and no other thickness was tried.", "The values leave out spin–orbit coupling."], "caution": "The crystal's structure or ground state is in some doubt; see the notes after the results.", "values": {"surface_energy_J_per_m2": 0.89, "work_function_eV": 2.63, "tensile_surface_stress_averaged_over_directions_N_per_m": 0.9, "outer_atoms_move_out_from_slab_middle_A": {"Ba": -0.21}}, "structure": {"cell": {"a": 4.715, "c": 11.056}, "sites": [["Ba", "2a", 0, 0, 0], ["Pd", "4d", 0, 0.5, 0.25], ["Sb", "4e", 0, 0, 0.3653]], "relaxed_in": "r²SCAN+rVV10", "starting_structure": "a calculated one from the Materials Project", "slab": {"atoms": 40, "thickness_A": 17.3, "surface_cell": {"a": 6.46, "b": 9.28, "gamma": 108.9}}}, "ground_state": {"method": "r²SCAN+rVV10", "program": "dft", "energy_above_hull_meV_per_atom": 12, "magnetic_order": "none"}, "notes_on_the_results": {"notes": ["Another cut of this face gives 0.93 J/m².", "The remaining notes are on the crystal's structure and ground state.", "The crystal lies 12 meV per atom above another structure of this formula, one from the Materials Project in space group P4/nmm."]}, "run_times": {"this_property": ["The learned potential PET-OMat, first guess at the structure, which DFT may not use (5 atoms): 8 s on 4 vCPUs (AMD EPYC).", "The learned potential PET-OMat, screening and relaxations of candidate slabs, 3 runs (at most 112 atoms): from 51 s (1 face) to 2.8 min (12 faces) on 16 vCPUs, summing to 4.6 min.", "r²SCAN+rVV10 relaxation in a fixed cell, 5 runs (cell with vacuum): from 31 s (20 atoms, 64 k-points, 4 steps) to 2.3 min (40 atoms, 24 k-points, 6 steps) on 16 vCPUs, summing to 7.2 min.", "r²SCAN+rVV10 single point, 7 runs: from 43 s (15 atoms, 144 k-points, cell with vacuum) to 3.0 min (40 atoms, 54 k-points, cell with vacuum) on 16 vCPUs (Intel Xeon), summing to 9.9 min.", "r²SCAN+rVV10 single point, 3 runs (5 atoms): from 36 s (12×12×12 k-mesh) to 2.2 min (2,160 k-points) on 4 vCPUs (Intel Xeon), summing to 4.9 min.", "Together these used 6.1 vCPU-hours.", "These runs were for 5 cuts of its faces together."]}}